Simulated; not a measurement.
{"molecule": "RhCp(PH3)", "what": "The cross section and rate for the ionisation of (cyclopentadienyl)(phosphine)rhodium by electrons, with its polarisability, in the gas", "formula": "C5H8PRh", "ligands": {"Cp": "cyclopentadienyl", "PH3": "phosphine"}, "about": "Each species is calculated as one molecule in vacuum, in its lowest form found. Molecules are chosen to fill series, and some have never been made.", "series": ["The ions of MCp(PH3), in the gas", "The ions of RhCpL (L neutral), in the gas"], "method": {"structure": "The lowest form found of the neutral, a triplet, from starts that the learned potential OrbMol-v2 proposed. It was relaxed in ωB97X-D3(BJ), in PySCF.", "cross_section": "The binary-encounter-Bethe (BEB) model of Kim and Rudd (Phys. Rev. A 50, 3954), a formula with no fitted constant, on the binding and kinetic energies of Hartree–Fock orbitals from PySCF 2.15.1. Those are in def2-TZVP. The level with the largest share (84%) of the orbital that ωB97X-D3(BJ)'s ion lacks is moved to ωB97M-V's vertical ionisation energy, as is any that lies above that, and the others keep Hartree–Fock's energies, which are often too deep. The rates depend strongly on those levels, so they're rougher than the peak. It's the total over all the ions that a collision gives, but leaves out excitation followed by autoionisation. Orbitals of like energies are listed together. Atoms beyond Ne have that basis uncontracted, and SBKJC core potentials, after Huo and Kim (Chem. Phys. Lett. 319, 576). Ionisation from those cores is left out.", "on_G₀W₀'s_levels": "The same sum, on ωB97X-D3(BJ)'s orbitals in that basis, with their binding energies from PySCF's G₀W₀ (density-fitted, by analytic continuation), and with no level moved. Each estimates a band of the photoelectron spectrum, without spin–orbit coupling, though beyond about 20 eV a real band often breaks up into satellites. Levels that DFT puts deeper than 40 eV only keep DFT's energies, and are marked so. A level's make-up is Löwdin's, in the free atoms' orbitals. Each spin has levels of its own, which only roughly stand for the ion's multiplets.", "dipole_and_polarisability": "ωB97M-V without its VV10 term, in PySCF, with all electrons in x2c-TZVPPall and diffuse functions. The polarisability is the electronic part alone, from the dipole in small static fields."}, "checks_against_measurements": ["On 1 measured peak cross section of a transition metal's compound, BEB on Hartree–Fock's levels is off by 0.30 Å² (2.0%), but that is too few to judge. BEB on G₀W₀'s levels is off by 9.7%.", "The rates, and the cross sections away from the peak, aren't checked.", "On 23 measured first photoelectron bands of transition metals' compounds (mostly closed shells), G₀W₀ is off by a mean of 0.25 eV (2.6%) and at most 0.7 eV, which passes the limit of 5% that was set beforehand. Their deeper levels aren't checked.", "On 16 measured polarisabilities (of hydrides, halides, three metallocenes and OsO4), ωB97M-V is off by a mean of 0.31 Å³ (3.6%), which passes the limit of 6% that was set beforehand, as do its trends. It had no case like this one, so this counts as unchecked."], "doubts": ["Some of these results are doubtful; see the notes after them."], "vertical_ionisation_energy_eV": {"ωB97M-V": 6.4, "PBE0-D3(BJ)": 6.4, "r²SCAN-D4": 6.42, "B2GP-PLYP-D3(BJ)": 6.35, "CCSD(T)": 6.4}, "Hartree–Fock_orbitals_[binding_eV,kinetic_eV,electrons]": [[6.9, 35.4, 1, "moved to the ionisation energy"], [7.3, 36.9, 1], [8.3, 38.4, 1], [8.7, 35.0, 1], [10.1, 42.2, 1], [10.1, 63.0, 2], [10.4, 66.8, 1], [11.3, 68.5, 2], [11.6, 63.3, 1], [12.4, 24.6, 1], [12.7, 63.7, 1], [13.6, 41.5, 1], [13.9, 36.6, 4], [14.4, 28.8, 2], [14.7, 32.8, 2], [14.9, 27.9, 1], [15.1, 17.8, 2], [15.1, 21.9, 1], [15.3, 28.3, 1], [15.3, 35.0, 1], [18.9, 26.5, 2], [19.7, 35.5, 4], [24.1, 10.6, 2], [25.7, 41.1, 4], [31.4, 38.2, 2], [61.6, 65.0, 3], [65.4, 64.9, 3], [99.4, 43.3, 1], [102.5, 43.1, 1], [305.3, 435.9, 10]], "BEB_cross_section_Å²": {"8 eV": 0.378, "10 eV": 1.25, "12 eV": 2.48, "15 eV": 4.65, "20 eV": 9.18, "30 eV": 15.5, "50 eV": 20.6, "70 eV": 21.5, "100 eV": 20.8, "200 eV": 16.5, "500 eV": 9.67, "1000 eV": 5.87}, "its_peak": {"eV": 72, "Å²": 21.5}, "BEB_rate_coefficient_for_Maxwellian_electrons_m³_per_s": {"kT = 2 eV": {"value": 1.5e-15, "with_the_methods'_highest_and_lowest_ionisation_energies": [1.5e-15, 1.6e-15]}, "kT = 3 eV": {"value": 8e-15, "with_the_methods'_highest_and_lowest_ionisation_energies": [8e-15, 8.1e-15]}, "kT = 5 eV": {"value": 3.8e-14, "with_the_methods'_highest_and_lowest_ionisation_energies": [3.8e-14, 3.9e-14]}, "kT = 10 eV": {"value": 1.7e-13, "with_the_methods'_highest_and_lowest_ionisation_energies": [1.7e-13, 1.7e-13]}}, "on_G₀W₀'s_levels": {"G₀W₀_levels_[binding_eV,kinetic_eV,electrons,make-up]": [[6.5, 44.3, 1, "48% C 2p, 29% Rh 4d"], [6.8, 46.9, 1, "63% C 2p, 30% Rh 4d"], [7.5, 62.3, 2, "79% Rh 4d"], [8.1, 63.1, 2, "79% Rh 4d"], [8.4, 69.5, 1, "93% Rh 4d"], [8.7, 66.7, 1, "86% Rh 4d"], [8.9, 40.5, 1, "65% C 2p, 28% Rh 4d"], [9.1, 42.9, 1, "62% C 2p, 35% Rh 4d"], [9.7, 43.6, 1, "41% C 2p, 36% Rh 4d"], [10.2, 54.5, 1, "55% Rh 4d, 40% C 2p"], [11.5, 27.6, 1, "48% P 3p"], [12.0, 36.2, 1, "33% P 3p, 26% Rh 4d"], [12.9, 37.1, 4, "78% C 2p"], [13.4, 28.5, 2, "62% C 2p"], [13.4, 33.0, 2, "72% C 2p"], [13.6, 33.1, 2, "60% C 2p, 30% H 1s"], [14.0, 18.1, 3, "45% H 1s, 44% P 3p"], [14.0, 21.4, 1, "42% H 1s, 38% P 3p"], [17.3, 26.7, 2, "54% C 2p, 29% H 1s"], [17.7, 36.5, 4, "48% C 2p, 25% C 2s"], [21.2, 10.7, 2, "57% P 3s, 36% H 1s"], [22.2, 42.0, 4, "55% C 2s, 29% C 2p"], [26.6, 38.9, 2, "63% C 2s, 24% C 2p"], [54.9, 65.2, 3, "99% Rh 4p", "DFT's"], [56.3, 65.3, 3, "99% Rh 4p", "DFT's"], [89.0, 43.8, 2, "97% Rh 4s", "DFT's"], [279.6, 435.5, 10, "99% C 1s", "DFT's"]], "BEB_cross_section_Å²": {"8 eV": 0.459, "10 eV": 1.91, "12 eV": 3.68, "15 eV": 6.88, "20 eV": 12.3, "30 eV": 19.6, "50 eV": 25.0, "70 eV": 25.8, "100 eV": 24.7, "200 eV": 19.3, "500 eV": 11.2, "1000 eV": 6.78}, "its_peak": {"eV": 68, "Å²": 25.8}, "BEB_rate_coefficient_for_Maxwellian_electrons_m³_per_s": {"kT = 2 eV": 2.2e-15, "kT = 3 eV": 1.1e-14, "kT = 5 eV": 5.2e-14, "kT = 10 eV": 2.2e-13}, "agreement": "Its first level, at 6.46 eV, is 1% above ωB97M-V's vertical ionisation energy without its spin–orbit shift. Its peak is 20% above that on Hartree–Fock's levels, and its rate at kT = 3 eV is 41% above theirs."}, "in_ωB97M-V": {"dipole_moment_D": 1.7, "mean_polarisability_Å³": 18.1}, "atoms_in_ωB97X-D3(BJ)_Å": "Rh 0.000 0.000 0.000; C -0.865 -1.375 -1.652; C -1.033 -0.013 -2.031; C 0.265 0.576 -2.161; C 1.233 -0.435 -1.866; C 0.536 -1.636 -1.550; H -1.665 -2.095 -1.483; H -1.984 0.488 -2.211; H 0.478 1.593 -2.488; H 2.316 -0.314 -1.898; H 0.994 -2.591 -1.290; P -0.327 -0.930 2.024; H -1.393 -0.548 2.872; H 0.670 -0.935 3.029; H -0.588 -2.318 2.036", "notes_on_the_results": {"doubts": ["The singlet of RhCp(PH3) lies too close to its triplet to be sure of its spin."]}, "run_times": ["ωB97X-D3(BJ) relaxations of a neutral species, with its vibrations, and its single points in four functionals and with spin–orbit coupling, and its ions at that structure, its Hartree–Fock orbitals and its dipole in small fields, in PySCF (15 atoms): 1,567 s on 8 vCPUs (AMD EPYC).", "ωB97X-D3(BJ) single points of a neutral and its cation, with the neutral's Hartree–Fock orbitals and G0W0 levels, in PySCF (15 atoms): 202 s on 8 vCPUs (AMD EPYC)."]}